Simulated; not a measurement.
{"formula": "NaLiBaGeS4", "space_group": "I-4", "property": "Bader charges", "method": {"name": "r²SCAN, with Bader's analysis of the density", "program": "our DFT code", "known_error": "In our tests on over 100 crystals, our DFT code's and VASP's mean charges of an element differed by 0.01 e in the median, and by about 0.3 e at most, in perchlorates, where our DFT code's match a calculation with all the electrons."}, "notes": ["A Bader charge is not an oxidation state: in a salt it's usually smaller, and in an alloy it also counts how the atoms share the space.", "Our own script averages the atoms' charges, and gives any maximum of the density on a bond between two like atoms of a non-metal or metalloid to those atoms.", "The remaining notes are on the crystal's structure and ground state.", "The gap in r²SCAN is typically 20 to 30% too narrow, by our tests."], "structure": {"cell": {"a": 6.873, "c": 8.029}, "sites": [["Na", "2a", 0, 0, 0], ["Li", "2b", 0, 0, 0.5], ["Ba", "2c", 0, 0.5, 0.25], ["Ge", "2d", 0, 0.5, 0.75], ["S", "8g", 0.1716, 0.2953, 0.5939]], "relaxed_in": "r²SCAN", "starting_structure": "a calculated one from the Open Quantum Materials Database"}, "values": {"mean_charges_e": {"Na": 0.85, "Li": 0.89, "Ba": 1.52, "Ge": 1.45, "S": -1.18}, "mean_basin_volumes_Å3": {"Na": 10.2, "Li": 3.8, "Ba": 27.3, "Ge": 12.5, "S": 33.9}}, "ground_state": {"method": "r²SCAN", "program": "our DFT code", "energy_above_hull_meV_per_atom": 0, "magnetic_order": "none"}, "run_times": {"this_property": ["Our DFT code, r²SCAN single point with Bader charges (8 atoms, 192 k-points): 12 s on 4 vCPUs (Intel Xeon)."]}}